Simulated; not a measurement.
{"pair": "Tl–Bi", "atomic_numbers": [81, 83], "series": ["Short-range repulsion between Tl and another atom", "Short-range repulsion between Bi and another atom"], "about": "The energy of two neutral atoms as they're pushed together, over that of the separate atoms in the same method. It sets how an ion scatters and slows in plasma etching, sputtering and implantation. Each value is that of the lowest electronic state found with the nuclei at rest. A real collision can be too fast to stay in that state, and can eject electrons, and in a solid the neighbours change the last few eV.", "method": "All-electron calculations in PySCF, spin-unrestricted, with scalar relativity (spin-free X2C), Gaussian nuclei, density fitting and no spin–orbit coupling. The basis is Dyall's uncontracted all-electron triple-zeta one, to which we added even-tempered diffuse functions, and d and f functions in its gaps. It has no counterpoise correction. Of the functionals, r²SCAN is the main one, and only ωB97M-V has a term for dispersion.", "search": "At each distance r²SCAN searched the spins and the numbers of filled σ, π, δ and φ orbitals, in the like double-zeta basis, with real orbitals and the symmetry C2v. It moved one electron at a time, tried the neighbouring distances' configurations and orbitals, and tried opposite spins on the two atoms. The other methods ranked up to twelve of its configurations within 2 eV of its lowest, in that basis. Its own lowest few and each of theirs were then run in the triple-zeta basis, where each method gives its lowest. They all start from r²SCAN's orbitals, so they can miss a state that it puts higher or lacks, as where Hartree–Fock would part the two spins further, or slide into another of the same symmetry. No solution's stability was tested, so one may be a saddle point, and too high. For each free atom, up to eight within 2 eV were run in every method. A d-block atom was also run from every high-spin filling of its s and d orbitals, and of their hybrids. Under about 100 eV, Hartree–Fock then made a like search of its own for the pair, and gives the lower of its two results. MP2 and CCSD(T) weren't run on that search's states.", "correlated_methods": "CCSD(T) is unrestricted MP2 in the triple-zeta basis, plus the difference between CCSD(T) and MP2 in the double-zeta one, without its highest empty orbitals. For the pair it's the lowest over the configurations that are lowest in r²SCAN, ωB97M-V or MP2. A run with an amplitude over 0.6 has broken down, and isn't counted, for the pair or for an atom. CCSD(T) also needs the same Hartree–Fock determinant in both bases. So under 100 eV it isn't given where a jump in the difference between their MP2 correlation energies suggests otherwise, as at about 0.2% of points. MP2 and CCSD(T) correlate the outer 28 of the 164 electrons, and are given only at distances where a gap still lies between those and the rest. In MP2 tests of four heavy pairs that freeze shallow shells, that raised the repulsion by up to 4% at 20 to 110 eV, and by up to 16% at a few eV.", "formulas": "ZBL, Kr–C and Molière aren't calculations of this pair. They're the general screened Coulomb formulas that simulators of sputtering and implantation use, with the last two on Firsov's screening length, as in SDTrimSP's manual (Mutzke et al., report IPP 2019-02).", "numerical_checks": "A sample of 89 pairs was searched again, about twice as widely. Atoms with open d shells are the hardest to search, and there is one such atom in 39 of those pairs, and two in 14. Of the sample's 1845 distances, the second search was over 0.05 eV lower at 5 (at worst by 0.08 eV, for Mg–La at 2.2 Å, or 4% of its energy of 2.11 eV), and the first at 4 (at worst by 0.12 eV, for Br–Zr at 2 Å, or 7.1% of its energy of -1.67 eV). At 24 test geometries of 12 pairs, a much finer grid, exact integrals on the same density, and dropping fewer nearly dependent functions each moved r²SCAN's repulsion by at most 0.004 eV, and at most 0.7%.", "lab_check": "This sort of pair hasn't been checked against measurements, which we have only for pairs of noble gases. Pairs of noble gases missed our check against 26 curves of 14 pairs, which were fitted to the scattering of fast beams between 1954 and 1974, and mostly come from one review (Leonas, Sov. Phys. Usp. 15, 266 (1973)). At the middles of those curves, from 0.4 to 78 eV, r²SCAN's closest approach is off by a mean 5.4% (the mark was 5%, the signed mean is +3.7% and the worst 13%), CCSD(T)'s by 5.4% and the ZBL formula's by 9.7%. In its changes between pairs, of a mean 0.61 Å, r²SCAN is off by 21% (the mark was a third), with the right sign in 219 of the 222 over 0.1 Å.", "doubts": ["All the methods lack spin–orbit coupling, which is strong in Bi and Tl. In rough tests of six pairs with W, Pt, Pb or Bi (smeared r²SCAN without spin, in the double-zeta basis), it raised the repulsion by 8 to 48% at 2 to 5 eV, and moved it by up to 5% near 35 eV, and by at most 0.6% over 200 eV. So the last few eV are probably too low, and the free atom's spin needn't be the real one's.", "Some of these results are doubtful; see the notes after them."], "free_atoms_in_r²SCAN": {"Tl": {"spin": 1, "highest_filled_level_eV": -2.89}, "Bi": {"spin": 3, "highest_filled_level_eV": -5.56}}, "energies_eV": [{"distance_Å": 0.45, "r²SCAN": 8603.5, "LDA": 8580.3, "PBE0": 8596.3, "ωB97M-V": 8601.0, "Hartree–Fock": 8612.9, "ZBL": 9978.6, "Kr–C": 8016.1, "Molière": 10363.2}, {"distance_Å": 0.5, "r²SCAN": 6044.1, "LDA": 6024.6, "PBE0": 6038.4, "ωB97M-V": 6042.5, "Hartree–Fock": 6052.6, "ZBL": 7127.7, "Kr–C": 5624.0, "Molière": 7464.4}, {"distance_Å": 0.6, "r²SCAN": 3250.7, "LDA": 3235.3, "PBE0": 3246.9, "ωB97M-V": 3250.3, "Hartree–Fock": 3261.3, "ZBL": 3834.5, "Kr–C": 2920.9, "Molière": 3993.6}, {"distance_Å": 0.7, "r²SCAN": 1878.1, "LDA": 1866.0, "PBE0": 1875.8, "ωB97M-V": 1878.6, "Hartree–Fock": 1889.1, "ZBL": 2175.7, "Kr–C": 1598.4, "Molière": 2200.2}, {"distance_Å": 0.8, "r²SCAN": 1126.8, "LDA": 1117.0, "PBE0": 1125.1, "ωB97M-V": 1127.5, "Hartree–Fock": 1136.3, "ZBL": 1285.3, "Kr–C": 906.9, "Molière": 1237.8}, {"distance_Å": 0.9, "r²SCAN": 698.8, "LDA": 690.8, "PBE0": 697.6, "ωB97M-V": 699.5, "Hartree–Fock": 706.9, "MP2": 701.3, "CCSD(T)": 702.7, "ZBL": 784.6, "Kr–C": 527.7, "Molière": 707.4}, {"distance_Å": 1.0, "r²SCAN": 442.8, "LDA": 436.0, "PBE0": 441.9, "ωB97M-V": 443.4, "Hartree–Fock": 450.9, "MP2": 443.7, "CCSD(T)": 445.6, "ZBL": 492.6, "Kr–C": 312.7, "Molière": 409.4}, {"distance_Å": 1.1, "r²SCAN": 283.1, "LDA": 277.6, "PBE0": 282.3, "ωB97M-V": 283.4, "Hartree–Fock": 289.7, "MP2": 283.3, "CCSD(T)": 284.9, "ZBL": 317.1, "Kr–C": 187.9, "Molière": 239.3}, {"distance_Å": 1.2, "r²SCAN": 182.2, "LDA": 177.8, "PBE0": 181.7, "ωB97M-V": 182.4, "Hartree–Fock": 187.4, "MP2": 181.9, "CCSD(T)": 183.3, "ZBL": 208.7, "Kr–C": 114.0, "Molière": 141.1}, {"distance_Å": 1.3, "r²SCAN": 118.1, "LDA": 114.4, "PBE0": 117.6, "ωB97M-V": 118.1, "Hartree–Fock": 122.2, "MP2": 117.4, "CCSD(T)": 118.6, "ZBL": 140.2, "Kr–C": 69.79, "Molière": 83.72}, {"distance_Å": 1.4, "r²SCAN": 76.89, "LDA": 73.8, "PBE0": 76.59, "ωB97M-V": 76.94, "Hartree–Fock": 80.45, "MP2": 76.05, "CCSD(T)": 77.08, "ZBL": 95.89, "Kr–C": 42.99, "Molière": 49.99}, {"distance_Å": 1.5, "r²SCAN": 50.21, "LDA": 47.54, "PBE0": 50.0, "ωB97M-V": 50.26, "Hartree–Fock": 53.41, "MP2": 49.3, "CCSD(T)": 50.24, "ZBL": 66.64, "Kr–C": 26.63, "Molière": 30.0}, {"distance_Å": 1.6, "r²SCAN": 32.75, "LDA": 30.4, "PBE0": 32.62, "ωB97M-V": 32.81, "Hartree–Fock": 35.74, "MP2": 31.86, "CCSD(T)": 32.72, "ZBL": 46.98, "Kr–C": 16.58, "Molière": 18.08}, {"distance_Å": 1.8, "r²SCAN": 13.64, "LDA": 11.73, "PBE0": 13.58, "ωB97M-V": 13.71, "Hartree–Fock": 16.36, "MP2": 12.87, "CCSD(T)": 13.6, "ZBL": 24.19, "Kr–C": 6.498, "Molière": 6.647}, {"distance_Å": 2.0, "r²SCAN": 5.261, "LDA": 3.629, "PBE0": 5.222, "ωB97M-V": 5.314, "Hartree–Fock": 7.775, "MP2": 4.642, "CCSD(T)": 5.224, "ZBL": 12.92, "Kr–C": 2.58, "Molière": 2.473}, {"distance_Å": 2.2, "r²SCAN": 1.639, "LDA": 0.232, "PBE0": 1.626, "ωB97M-V": 1.697, "Hartree–Fock": 3.414, "MP2": 1.186, "CCSD(T)": 1.624, "ZBL": 7.087, "Kr–C": 1.034, "Molière": 0.93}, {"distance_Å": 2.4, "r²SCAN": -0.256, "LDA": -1.217, "PBE0": -0.236, "ωB97M-V": -0.172, "Hartree–Fock": 1.368, "MP2": -0.209, "CCSD(T)": -0.053, "ZBL": 3.964, "Kr–C": 0.418, "Molière": 0.352}, {"distance_Å": 2.6, "r²SCAN": -1.026, "LDA": -1.877, "PBE0": -1.008, "ωB97M-V": -0.937, "Hartree–Fock": 0.421, "MP2": -0.907, "CCSD(T)": -0.829, "ZBL": 2.249, "Kr–C": 0.17, "Molière": 0.134}], "closest_approach": {"about": "The turning point of a head-on collision with that energy in the centre-of-mass frame, by interpolating each method's energies.", "values": [{"energy_eV": 1, "distance_Å": {"r²SCAN": 2.252, "LDA": 2.137, "PBE0": 2.252, "ωB97M-V": 2.258, "Hartree–Fock": 2.459, "MP2": 2.219, "CCSD(T)": 2.258, "ZBL": 2.892, "Kr–C": 2.207, "Molière": 2.185}, "formulas'_errors_in_%_of_r²SCAN's_distance": {"ZBL": 28.4, "Kr–C": -2.0, "Molière": -3.0}, "of_the_methods_but_Hartree–Fock": {"spread_in_%_of_r²SCAN's_distance": 5.4, "against_ZBL": "all stop the atoms closer together"}}, {"energy_eV": 3, "distance_Å": {"r²SCAN": 2.108, "LDA": 2.027, "PBE0": 2.106, "ωB97M-V": 2.111, "Hartree–Fock": 2.23, "MP2": 2.074, "CCSD(T)": 2.104, "ZBL": 2.498, "Kr–C": 1.967, "Molière": 1.961}, "formulas'_errors_in_%_of_r²SCAN's_distance": {"ZBL": 18.5, "Kr–C": -6.7, "Molière": -7.0}, "of_the_methods_but_Hartree–Fock": {"spread_in_%_of_r²SCAN's_distance": 4.0, "against_ZBL": "all stop the atoms closer together"}}, {"energy_eV": 10, "distance_Å": {"r²SCAN": 1.868, "LDA": 1.831, "PBE0": 1.867, "ωB97M-V": 1.869, "Hartree–Fock": 1.933, "MP2": 1.852, "CCSD(T)": 1.867, "ZBL": 2.084, "Kr–C": 1.708, "Molière": 1.718}, "formulas'_errors_in_%_of_r²SCAN's_distance": {"ZBL": 11.6, "Kr–C": -8.6, "Molière": -8.0}, "of_the_methods_but_Hartree–Fock": {"spread_in_%_of_r²SCAN's_distance": 2.0, "against_ZBL": "all stop the atoms closer together"}}, {"energy_eV": 30, "distance_Å": {"r²SCAN": 1.62, "LDA": 1.603, "PBE0": 1.619, "ωB97M-V": 1.621, "Hartree–Fock": 1.644, "MP2": 1.614, "CCSD(T)": 1.62, "ZBL": 1.734, "Kr–C": 1.475, "Molière": 1.5}, "formulas'_errors_in_%_of_r²SCAN's_distance": {"ZBL": 7.0, "Kr–C": -9.0, "Molière": -7.4}, "of_the_methods_but_Hartree–Fock": {"spread_in_%_of_r²SCAN's_distance": 1.1, "against_ZBL": "all stop the atoms closer together"}}, {"energy_eV": 100, "distance_Å": {"r²SCAN": 1.339, "LDA": 1.331, "PBE0": 1.338, "ωB97M-V": 1.339, "Hartree–Fock": 1.348, "MP2": 1.337, "CCSD(T)": 1.339, "ZBL": 1.389, "Kr–C": 1.227, "Molière": 1.266}, "formulas'_errors_in_%_of_r²SCAN's_distance": {"ZBL": 3.7, "Kr–C": -8.4, "Molière": -5.4}, "of_the_methods_but_Hartree–Fock": {"spread_in_%_of_r²SCAN's_distance": 0.7, "against_ZBL": "all stop the atoms closer together"}}, {"energy_eV": 300, "distance_Å": {"r²SCAN": 1.087, "LDA": 1.083, "PBE0": 1.086, "ωB97M-V": 1.087, "Hartree–Fock": 1.092, "MP2": 1.087, "CCSD(T)": 1.088, "ZBL": 1.113, "Kr–C": 1.008, "Molière": 1.058}, "formulas'_errors_in_%_of_r²SCAN's_distance": {"ZBL": 2.4, "Kr–C": -7.3, "Molière": -2.7}, "of_the_methods_but_Hartree–Fock": {"spread_in_%_of_r²SCAN's_distance": 0.5, "against_ZBL": "all stop the atoms closer together"}}, {"energy_eV": 1000, "distance_Å": {"r²SCAN": 0.824, "LDA": 0.823, "PBE0": 0.824, "ωB97M-V": 0.825, "Hartree–Fock": 0.826, "ZBL": 0.85, "Kr–C": 0.782, "Molière": 0.838}, "formulas'_errors_in_%_of_r²SCAN's_distance": {"ZBL": 3.1, "Kr–C": -5.1, "Molière": 1.6}, "of_the_methods_but_Hartree–Fock": {"spread_in_%_of_r²SCAN's_distance": 0.2, "against_ZBL": "all stop the atoms closer together"}}, {"energy_eV": 3000, "distance_Å": {"r²SCAN": 0.614, "LDA": 0.613, "PBE0": 0.614, "ωB97M-V": 0.614, "Hartree–Fock": 0.615, "ZBL": 0.642, "Kr–C": 0.596, "Molière": 0.647}, "formulas'_errors_in_%_of_r²SCAN's_distance": {"ZBL": 4.6, "Kr–C": -3.0, "Molière": 5.5}, "of_the_methods_but_Hartree–Fock": {"spread_in_%_of_r²SCAN's_distance": 0.1, "against_ZBL": "all stop the atoms closer together"}}]}, "momentum_transfer_cross_section": {"about": "The classical scattering integral of 1 − cos θ over the impact area, at that energy in the centre-of-mass frame, by our own quadrature. A calculated curve counts only where it's positive, so the pair's attraction is left out. The nuclear stopping is the energy that the moving atom loses to one at rest, integrated over the impact area, and so is that area times half its loss in a head-on collision. It's for the elements' mean masses, and leaves out electronic stopping.", "values": [{"energy_eV": 100, "area_Å²": {"r²SCAN": 6.34, "LDA": 6.27, "PBE0": 6.33, "ωB97M-V": 6.34, "Hartree–Fock": 6.42, "MP2": 6.32, "CCSD(T)": 6.34, "ZBL": 6.9, "Kr–C": 5.26, "Molière": 5.55}, "formulas'_errors_in_%_of_r²SCAN's_area": {"ZBL": 8.8, "Kr–C": -17.0, "Molière": -12.5}, "nuclear_stopping": {"Tl on Bi": {"energy_in_the_laboratory_eV": 198, "eV_Å²": {"r²SCAN": 627.0, "ZBL": 682.0}}, "Bi on Tl": {"energy_in_the_laboratory_eV": 202, "eV_Å²": {"r²SCAN": 641.0, "ZBL": 697.0}}}}, {"energy_eV": 300, "area_Å²": {"r²SCAN": 4.28, "LDA": 4.24, "PBE0": 4.27, "ωB97M-V": 4.28, "Hartree–Fock": 4.31, "MP2": 4.28, "CCSD(T)": 4.29, "ZBL": 4.49, "Kr–C": 3.63, "Molière": 3.95}, "formulas'_errors_in_%_of_r²SCAN's_area": {"ZBL": 5.0, "Kr–C": -15.1, "Molière": -7.7}, "nuclear_stopping": {"Tl on Bi": {"energy_in_the_laboratory_eV": 593, "eV_Å²": {"r²SCAN": 1270.0, "ZBL": 1330.0}}, "Bi on Tl": {"energy_in_the_laboratory_eV": 607, "eV_Å²": {"r²SCAN": 1300.0, "ZBL": 1360.0}}}}, {"energy_eV": 1000, "area_Å²": {"r²SCAN": 2.55, "LDA": 2.54, "PBE0": 2.55, "ωB97M-V": 2.55, "Hartree–Fock": 2.57, "ZBL": 2.68, "Kr–C": 2.25, "Molière": 2.55}, "formulas'_errors_in_%_of_r²SCAN's_area": {"ZBL": 4.9, "Kr–C": -11.7, "Molière": -0.2}, "nuclear_stopping": {"Tl on Bi": {"energy_in_the_laboratory_eV": 1978, "eV_Å²": {"r²SCAN": 2520.0, "ZBL": 2650.0}}, "Bi on Tl": {"energy_in_the_laboratory_eV": 2023, "eV_Å²": {"r²SCAN": 2580.0, "ZBL": 2710.0}}}}, {"energy_eV": 3000, "area_Å²": {"r²SCAN": 1.46, "LDA": 1.46, "PBE0": 1.46, "ωB97M-V": 1.46, "Hartree–Fock": 1.47, "ZBL": 1.57, "Kr–C": 1.35, "Molière": 1.58}, "formulas'_errors_in_%_of_r²SCAN's_area": {"ZBL": 7.7, "Kr–C": -7.7, "Molière": 8.0}, "nuclear_stopping": {"Tl on Bi": {"energy_in_the_laboratory_eV": 5934, "eV_Å²": {"r²SCAN": 4340.0, "ZBL": 4670.0}}, "Bi on Tl": {"energy_in_the_laboratory_eV": 6068, "eV_Å²": {"r²SCAN": 4430.0, "ZBL": 4780.0}}}}]}, "electronic_states": {"about": "In r²SCAN. The screening is the energy as a share of the bare nuclei's repulsion. The spin is the excess of electrons with one spin over those with the other, or 2S. Where S² is well over S(S + 1), the determinant mixes several spin states, and its spin needn't be the true ground state's. Other methods' spins are given where their lowest configuration's differs. A dipole is positive if the second atom's end is. The next configuration's energy is over the lowest's, and is given only where one that was run lies within 1 eV. It has to differ in its numbers of σ, π, δ or φ electrons, or of doubly filled orbitals.", "values": [{"distance_Å": 0.45, "screening": 0.04, "electrons": "54 σ, 64 π, 34 δ, 12 φ", "spin": 0, "S²": 1.0, "highest_filled_level_eV": -2.87, "dipole_D": 0.53, "spin_in_other_methods": {"LDA": 2, "PBE0": 2, "ωB97M-V": 2, "Hartree–Fock": 2}, "next_configuration_eV": 0.49, "starts_tried": 17}, {"distance_Å": 0.5, "screening": 0.0312, "electrons": "54 σ, 66 π, 32 δ, 12 φ", "spin": 2, "S²": 2.01, "highest_filled_level_eV": -2.74, "dipole_D": 1.14, "next_configuration_eV": 0.04, "starts_tried": 21}, {"distance_Å": 0.6, "screening": 0.0201, "electrons": "54 σ, 66 π, 32 δ, 12 φ", "spin": 2, "S²": 2.0, "highest_filled_level_eV": -3.11, "dipole_D": 0.93, "starts_tried": 31}, {"distance_Å": 0.7, "screening": 0.0136, "electrons": "54 σ, 68 π, 33 δ, 9 φ", "spin": 2, "S²": 2.0, "highest_filled_level_eV": -1.97, "dipole_D": 0.86, "starts_tried": 23}, {"distance_Å": 0.8, "screening": 0.00931, "electrons": "55 σ, 68 π, 33 δ, 8 φ", "spin": 2, "S²": 2.0, "highest_filled_level_eV": -2.04, "dipole_D": 0.25, "next_configuration_eV": 0.27, "starts_tried": 22}, {"distance_Å": 0.9, "screening": 0.0065, "electrons": "56 σ, 68 π, 32 δ, 8 φ", "spin": 2, "S²": 2.0, "highest_filled_level_eV": -2.07, "dipole_D": -2.01, "next_configuration_eV": 0.77, "starts_tried": 16}, {"distance_Å": 1.0, "screening": 0.00457, "electrons": "56 σ, 68 π, 32 δ, 8 φ", "spin": 0, "S²": 0.0, "highest_filled_level_eV": -2.32, "dipole_D": -0.08, "spin_in_other_methods": {"Hartree–Fock": 2}, "next_configuration_eV": 0.86, "starts_tried": 13}, {"distance_Å": 1.1, "screening": 0.00322, "electrons": "56 σ, 68 π, 32 δ, 8 φ", "spin": 0, "S²": 0.0, "highest_filled_level_eV": -4.29, "dipole_D": 0.52, "starts_tried": 6}, {"distance_Å": 1.2, "screening": 0.00226, "electrons": "56 σ, 68 π, 32 δ, 8 φ", "spin": 0, "S²": 0.0, "highest_filled_level_eV": -6.14, "dipole_D": 0.37, "starts_tried": 5}, {"distance_Å": 1.3, "screening": 0.00159, "electrons": "56 σ, 68 π, 32 δ, 8 φ", "spin": 0, "S²": 0.0, "highest_filled_level_eV": -6.69, "dipole_D": 0.07, "starts_tried": 5}, {"distance_Å": 1.4, "screening": 0.00111, "electrons": "56 σ, 68 π, 32 δ, 8 φ", "spin": 0, "S²": 0.0, "highest_filled_level_eV": -6.29, "dipole_D": -0.22, "starts_tried": 5}, {"distance_Å": 1.5, "screening": 0.000778, "electrons": "56 σ, 68 π, 32 δ, 8 φ", "spin": 0, "S²": 0.0, "highest_filled_level_eV": -6.01, "dipole_D": -0.48, "starts_tried": 7}, {"distance_Å": 1.6, "screening": 0.000541, "electrons": "56 σ, 68 π, 32 δ, 8 φ", "spin": 0, "S²": 0.0, "highest_filled_level_eV": -5.8, "dipole_D": -0.71, "starts_tried": 7}, {"distance_Å": 1.8, "screening": 0.000254, "electrons": "56 σ, 68 π, 32 δ, 8 φ", "spin": 0, "S²": 0.0, "highest_filled_level_eV": -5.49, "dipole_D": -1.09, "starts_tried": 7}, {"distance_Å": 2.0, "screening": 0.000109, "electrons": "56 σ, 68 π, 32 δ, 8 φ", "spin": 0, "S²": 0.0, "highest_filled_level_eV": -5.24, "dipole_D": -1.45, "next_configuration_eV": 0.6, "starts_tried": 7}, {"distance_Å": 2.2, "screening": 3.72e-05, "electrons": "57 σ, 67 π, 32 δ, 8 φ", "spin": 2, "S²": 2.01, "highest_filled_level_eV": -4.93, "dipole_D": -0.59, "spin_in_other_methods": {"LDA": 0, "PBE0": 0, "ωB97M-V": 0, "MP2": 0, "CCSD(T)": 0}, "next_configuration_eV": 0.04, "starts_tried": 16}, {"distance_Å": 2.4, "screening": -6.35e-06, "electrons": "57 σ, 67 π, 32 δ, 8 φ", "spin": 2, "S²": 2.01, "highest_filled_level_eV": -4.64, "dipole_D": -1.1, "next_configuration_eV": 0.55, "starts_tried": 17}, {"distance_Å": 2.6, "screening": -2.76e-05, "electrons": "57 σ, 67 π, 32 δ, 8 φ", "spin": 2, "S²": 2.01, "highest_filled_level_eV": -4.39, "dipole_D": -1.68, "next_configuration_eV": 0.2, "starts_tried": 17}]}, "convergence_with_the_basis": [{"distance_Å": 0.6, "r²SCAN_eV": {"double_zeta": 3309.5, "triple_zeta": 3250.7, "quadruple_zeta": 3236.8}, "triple_over_quadruple_in_%": 0.4}, {"distance_Å": 1.1, "r²SCAN_eV": {"double_zeta": 289.6, "triple_zeta": 283.1, "quadruple_zeta": 281.7}, "triple_over_quadruple_in_%": 0.5}, {"distance_Å": 1.6, "r²SCAN_eV": {"double_zeta": 33.52, "triple_zeta": 32.75, "quadruple_zeta": 32.52}, "triple_over_quadruple_in_%": 0.7}, {"distance_Å": 2.2, "r²SCAN_eV": {"double_zeta": 1.694, "triple_zeta": 1.639, "quadruple_zeta": 1.589}, "triple_over_quadruple_in_%": 3.2}], "against_VASP": {"about": "How close VASP's PAW files can come. These are other runs than those above: r²SCAN without spin and with Fermi smearing of 0.3 eV, for the pair and its atoms, so that both codes treat spin and occupations alike. The values are free energies. VASP had its PBE-made files, a cubic box of 11 Å and the stated cutoff. Its error is against PySCF with all electrons, and includes those of its frozen cores, its overlapping spheres, its cutoff and its box, and that of PySCF's basis. The box's reached 3.5% in tests with Cs, at 3 eV. VASP's error is given as a percentage only where the all-electron repulsion is over 3 eV. A null is a run that didn't converge or finish, as VASP's may not where its spheres overlap far.", "values": [{"distance_Å": 1.2, "all_electrons_eV": 181.8, "VASP_eV": {"Tl and Bi at 400 eV": 51.77, "Tl_d and Bi_d at 400 eV": 104.3, "Tl_sv_GW and Bi_sv_GW at 900 eV": 181.4}, "error_in_%": {"Tl and Bi at 400 eV": -71.5, "Tl_d and Bi_d at 400 eV": -42.6, "Tl_sv_GW and Bi_sv_GW at 900 eV": -0.2}}, {"distance_Å": 1.3, "all_electrons_eV": 117.6, "VASP_eV": {"Tl and Bi at 400 eV": 43.07, "Tl_d and Bi_d at 400 eV": 76.28, "Tl_sv_GW and Bi_sv_GW at 900 eV": 118.2}, "error_in_%": {"Tl and Bi at 400 eV": -63.4, "Tl_d and Bi_d at 400 eV": -35.2, "Tl_sv_GW and Bi_sv_GW at 900 eV": 0.5}}, {"distance_Å": 1.4, "all_electrons_eV": 76.45, "VASP_eV": {"Tl and Bi at 400 eV": 34.6, "Tl_d and Bi_d at 400 eV": 56.03, "Tl_sv_GW and Bi_sv_GW at 900 eV": 77.48}, "error_in_%": {"Tl and Bi at 400 eV": -54.7, "Tl_d and Bi_d at 400 eV": -26.7, "Tl_sv_GW and Bi_sv_GW at 900 eV": 1.4}}, {"distance_Å": 1.5, "all_electrons_eV": 49.75, "VASP_eV": {"Tl and Bi at 400 eV": 26.95, "Tl_d and Bi_d at 400 eV": 40.51, "Tl_sv_GW and Bi_sv_GW at 900 eV": 50.66}, "error_in_%": {"Tl and Bi at 400 eV": -45.8, "Tl_d and Bi_d at 400 eV": -18.6, "Tl_sv_GW and Bi_sv_GW at 900 eV": 1.8}}, {"distance_Å": 1.6, "all_electrons_eV": 32.29, "VASP_eV": {"Tl and Bi at 400 eV": 20.27, "Tl_d and Bi_d at 400 eV": 28.46, "Tl_sv_GW and Bi_sv_GW at 900 eV": 32.85}, "error_in_%": {"Tl and Bi at 400 eV": -37.2, "Tl_d and Bi_d at 400 eV": -11.9, "Tl_sv_GW and Bi_sv_GW at 900 eV": 1.7}}, {"distance_Å": 1.8, "all_electrons_eV": 13.14, "VASP_eV": {"Tl and Bi at 400 eV": 10.0, "Tl_d and Bi_d at 400 eV": 12.73, "Tl_sv_GW and Bi_sv_GW at 900 eV": 13.27}, "error_in_%": {"Tl and Bi at 400 eV": -23.8, "Tl_d and Bi_d at 400 eV": -3.1, "Tl_sv_GW and Bi_sv_GW at 900 eV": 1.0}}, {"distance_Å": 2.0, "all_electrons_eV": 4.619, "VASP_eV": {"Tl and Bi at 400 eV": 3.8, "Tl_d and Bi_d at 400 eV": 4.665, "Tl_sv_GW and Bi_sv_GW at 900 eV": 4.641}, "error_in_%": {"Tl and Bi at 400 eV": -17.7, "Tl_d and Bi_d at 400 eV": 1.0, "Tl_sv_GW and Bi_sv_GW at 900 eV": 0.5}}, {"distance_Å": 2.2, "all_electrons_eV": 0.774, "VASP_eV": {"Tl and Bi at 400 eV": 0.583, "Tl_d and Bi_d at 400 eV": 0.802, "Tl_sv_GW and Bi_sv_GW at 900 eV": 0.775}}, {"distance_Å": 2.4, "all_electrons_eV": -0.968, "VASP_eV": {"Tl and Bi at 400 eV": -0.981, "Tl_d and Bi_d at 400 eV": -0.957, "Tl_sv_GW and Bi_sv_GW at 900 eV": -0.966}}]}, "notes_on_the_results": {"doubts": ["At 0.9 Å a coupled-cluster amplitude is over 0.25, so one determinant describes the pair poorly, and MP2 and CCSD(T) are less sure there."]}, "run_times": ["a free atom's levels in PySCF, in r²SCAN and then Hartree–Fock, to choose its frozen core, 2 runs (1 atoms): 9 to 11 s each on 16 vCPUs (AMD EPYC, Intel Xeon).", "all-electron runs of a free atom in PySCF: a search of its configurations in r²SCAN, and then LDA, PBE0, ωB97M-V, Hartree–Fock, MP2 and CCSD(T), 2 runs (1 atoms): 54 to 89 s each on 16 vCPUs (AMD EPYC).", "all-electron runs of the pair at each distance in PySCF: a search of its configurations in r²SCAN, and then LDA, PBE0, ωB97M-V, Hartree–Fock, MP2 and CCSD(T) (2 atoms): 15,341 s on 32 vCPUs (AMD EPYC).", "a search of the pair's configurations, in all-electron Hartree–Fock in PySCF (2 atoms): 4,638 s on 32 vCPUs (AMD EPYC).", "all-electron r²SCAN single points without spin in PySCF, of the pair and its atoms (2 atoms): 474 s on 16 vCPUs (AMD EPYC)."]}